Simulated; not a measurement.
{"formula": "GeAs4Se8", "space_group": "F-43m", "property": "orbital make-up of the electronic states", "method": {"name": "r²SCAN+rVV10, with Löwdin's projections of the states", "program": "our DFT code", "known_error": "In our tests on 61 crystals, our DFT code and VASP agreed within 0.05 eV on a centre and 1 point on a share nine times in ten, but another choice of orbitals often changes a share by 10 to 60% of itself, and typically moves a centre by 0.1 eV, or by 0.3 for an early metal's d and 0.7 for a metal's p."}, "notes": ["Our DFT code projects the states on free atoms' orbitals, made orthogonal by Löwdin's method, and our own script averages over energy, so counts and shares are approximate.", "A shell's centre is the mean energy of the middle 80% of its filled states, over all its element's atoms, and its marks are the means around their 10% and 90% points. Its count includes its share of the bonds, so a formally empty shell has one too.", "Energies are from the valence-band top, and states are counted down to −17 eV. A shell may have gaps between its marks, so its centre is a mean and needn't be a level. Weight in a distant band can pull a mark far out, and the centre too.", "The shares of the highest filled and the lowest empty state are means over any states that are degenerate with them. Those within 0.3 eV can differ, since a flatter band nearby can outweigh that state.", "The rest of the states lies in shells that aren't named, such as most elements' outer s, or in no orbital, as between the atoms.", "These states are calculated without spin–orbit coupling, which would split Se 4p."], "caution": "The crystal's structure or ground state is in some doubt; see the notes after the results.", "values": {"filled_shells": {"Ge 4s": {"electrons_per_atom": 1.3, "centre_eV": -9.89, "lower_mark_eV": -14.3, "upper_mark_eV": -6.1}, "Ge 4p": {"electrons_per_atom": 2.3, "centre_eV": null, "lower_mark_eV": null, "upper_mark_eV": -2.0}, "As 4s": {"electrons_per_atom": 1.9, "centre_eV": -10.18, "lower_mark_eV": -14.6, "upper_mark_eV": -1.7}, "As 4p": {"electrons_per_atom": 2.7, "centre_eV": null, "lower_mark_eV": null, "upper_mark_eV": -2.2}, "Se 4p": {"electrons_per_atom": 4.3, "centre_eV": -2.73, "lower_mark_eV": -6.5, "upper_mark_eV": -0.7}}, "shares_within_0.3_eV_of_the_valence_band_top_percent": {"Se 4p": 82, "As 4s": 14, "As 4p": 2, "the rest": 2}, "shares_within_0.3_eV_of_the_conduction_band_bottom_percent": {"As 4p": 38, "Se 4p": 35, "Ge 4s": 9, "As 4s": 4, "Ge 4p": 1, "the rest": 12}, "shares_of_the_highest_filled_state_percent": {"Se 4p": 84, "As 4s": 14, "As 4p": 1, "the rest": 1}, "shares_of_the_lowest_empty_state_percent": {"As 4p": 50, "Se 4p": 25, "Ge 4s": 7, "As 4s": 3, "Ge 4p": 2, "the rest": 14}}, "structure": {"cell": {"a": 10.975}, "sites": [["Ge", "4a", 0, 0, 0], ["As", "16e", 0.3858, 0.3858, 0.3858], ["Se", "16e", 0.1243, 0.1243, 0.1243], ["Se", "16e", 0.6191, 0.6191, 0.6191]], "relaxed_in": "r²SCAN+rVV10", "starting_structure": "a calculated one from the Open Quantum Materials Database"}, "ground_state": {"method": "r²SCAN+rVV10", "program": "our DFT code", "energy_above_hull_meV_per_atom": 47, "magnetic_order": "none"}, "notes_on_the_results": {"notes": ["Part of Ge 4p lies far down, among the s bands, which pull its lower mark down to −13.1 eV, and can pull its centre too, which comes out at −5.74 eV, so neither is given as a value.", "Part of As 4p lies far down, among the s bands, which pull its lower mark down to −11.2 eV, and can pull its centre too, which comes out at −4.54 eV, so neither is given as a value.", "The remaining notes are on the crystal's structure and ground state.", "At its size, the gap in r²SCAN+rVV10 is typically 20 to 40% too narrow, by our tests, and can be under half the real one."]}, "run_times": {"this_property": ["Our DFT code, r²SCAN+rVV10 single point with density of states (13 atoms, 5×5×5 k-mesh, 9×9×9 k-mesh for the density of states): 21 s on 16 vCPUs (AMD EPYC)."]}}